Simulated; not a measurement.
{"material": "amorphous W₆₀Zr₂₆Ta₁₄", "nominal_atomic_percent": {"Ta": 14.0, "W": 60.0, "Zr": 26.0}, "how_its_cells_were_made": "The learned potential PET-MAD-S 1.6 cooled 6 melts of about 100 atoms (starting temperature 2800 to 3200 K) at 22 to 25 K/ps, with its pressure corrected to DFT's, to 45% of their starting temperature, and then to 300 K in a few ps. VASP, in r²SCAN at one k-point, without spin, then relaxed each glass's atoms and volume at 0 K. So fast a quench leaves more disorder than a real glass has, and the composition may really crystallise or unmix.", "cell": "Number 2 of 6. One cell's values scatter about the glass's.", "atoms_in_the_cell": {"Ta": 14, "W": 60, "Zr": 26}, "structure": {"method": "A learned potential's quench, relaxed in r²SCAN by VASP.", "cubic_cell_side_angstrom": 12.255, "positions_angstrom": {"Ta": [[6.73, 1.71, 8.44], [11.89, 9.82, 1.33], [1.21, 0.18, 0.72], [9.9, 8.47, 11.93], [3.49, 11.3, 5.84], [8.02, 10.86, 11.4], [3.52, 2.36, 0.69], [1.01, 7.14, 7.77], [8.93, 3.51, 8.48], [1.98, 9.82, 8.17], [5.84, 0.52, 11.34], [2.46, 9.36, 1.14], [7.23, 8.37, 0.45], [6.3, 4.46, 9.32]], "W": [[1.3, 2.98, 11.53], [5.34, 11.41, 3.71], [9.62, 8.27, 5.43], [8.51, 1.56, 6.37], [7.29, 3.92, 6.25], [8.32, 2.6, 3.88], [2.15, 5.36, 5.13], [9.11, 5.32, 3.86], [8.89, 3.7, 11.57], [10.88, 11.46, 11.7], [11.24, 3.33, 9.97], [11.75, 9.24, 6.84], [0.84, 4.28, 7.06], [5.06, 9.12, 2.09], [6.57, 6.7, 7.79], [7.25, 6.81, 5.1], [1.53, 7.16, 12.23], [11.25, 5.39, 8.42], [10.88, 0.35, 2.03], [7.44, 8.71, 9.74], [4.71, 6.07, 5.64], [10.29, 3.76, 5.79], [11.83, 11.2, 8.7], [0.88, 2.23, 2.39], [5.49, 7.1, 10.26], [6.07, 4.39, 4.03], [1.2, 5.41, 10.04], [3.19, 0.8, 3.18], [6.57, 5.59, 12.12], [9.0, 6.08, 1.11], [1.88, 0.26, 8.12], [10.59, 10.55, 3.94], [7.47, 8.97, 6.91], [2.82, 7.82, 10.18], [8.96, 5.78, 6.87], [3.06, 0.68, 10.85], [0.3, 0.9, 10.25], [6.58, 6.67, 2.54], [7.1, 11.22, 8.83], [11.16, 2.09, 0.05], [3.39, 3.48, 3.64], [4.84, 4.61, 1.68], [0.87, 11.77, 3.37], [1.91, 2.84, 8.89], [4.43, 2.55, 9.79], [7.6, 3.98, 1.77], [2.95, 10.12, 3.59], [9.61, 10.16, 9.35], [6.23, 3.06, 11.81], [8.11, 0.03, 3.84], [6.45, 11.31, 6.26], [9.65, 8.07, 2.74], [5.21, 8.75, 4.92], [3.96, 11.68, 1.08], [10.43, 3.6, 2.15], [9.21, 10.52, 1.56], [4.33, 7.17, 0.46], [6.6, 11.18, 1.39], [0.49, 11.43, 5.94], [0.1, 4.1, 3.95]], "Zr": [[11.31, 5.41, 11.87], [5.84, 1.75, 2.26], [1.77, 4.77, 1.41], [9.52, 11.2, 6.52], [5.63, 1.55, 5.25], [3.74, 4.88, 11.17], [11.8, 6.56, 2.25], [4.8, 8.95, 7.94], [8.66, 6.19, 10.3], [4.52, 12.13, 8.46], [8.5, 1.16, 0.8], [12.14, 8.5, 10.17], [1.76, 10.61, 10.86], [2.64, 8.24, 5.8], [11.63, 6.38, 5.47], [1.75, 1.93, 5.46], [9.97, 7.8, 8.27], [3.34, 6.93, 3.11], [0.45, 8.78, 3.95], [7.59, 9.55, 3.81], [4.95, 9.94, 11.19], [4.17, 3.33, 6.87], [3.53, 5.69, 8.24], [11.49, 1.69, 7.55], [9.39, 0.87, 9.82], [10.96, 1.29, 4.57]]}}, "density": {"method": "The volume that VASP's r²SCAN gave after the learned potential's quench.", "known_error": "Against 31 measured amorphous metals it was 3% high on average, and its root-mean-square error in a change was 9%.", "g_per_cm3": 14.4}, "resistivity": {"method": "Calculated by the Kubo–Greenwood formula, in r²SCAN without spin, by our plane-wave PAW DFT code, at 500 eV on a shifted 3×3×3 mesh. The formula's delta function is broadened to a half-width of 0.1 eV at 1/e of its height. The conductivity is averaged over the axes. The structure is VASP's relaxed one, with no thermal motion, so the temperature enters only by the Fermi function. Spin–orbit coupling, localisation beyond the cell, and a real sample's impurities, voids and surfaces are left out.", "known_error": "It narrowly missed our bar on 93 measured amorphous metals with under 40% of Mn, Fe and Co. It was about 10% low on average, and the root-mean-square error of the logarithm was 26% (32% among films), against 53% for one constant. By a split made afterwards, the 71 that are based on transition metals give 21% against 28%, with 83% of clearly different pairs in the right order, where our bar is 85%. All ten that measure over 300 µΩ cm came out at 0.4 to 0.7 of that. Only one of the 93 held nitrogen, and none was a boride or phosphide of an early transition metal.", "at_300_k_microohm_cm": 148.0, "at_other_broadenings_microohm_cm": {"0.05 eV": 154.0, "0.2 eV": 146.0, "0.4 eV": 141.0}, "notes_on_the_results": {"cautions": ["Among the checked alloys that were calculated at 100 to 200 µΩ cm, one constant did as well as this method (22%), so a small difference from another such alloy may not be real."]}}, "density_of_states": {"method": "Our sums over the same levels, in r²SCAN without spin, by our plane-wave PAW DFT code, each broadened by exp(−x²/s²) with s = 0.15 eV, and counting both spins.", "known_error": "It wasn't checked against measurements. A measured Sommerfeld coefficient is larger than the bare one, by the electrons' coupling to vibrations and spins.", "at_the_fermi_level_per_ev_and_atom": 0.81}, "run_times": ["r²SCAN ground state and Kubo–Greenwood sums in our DFT code (100 atoms): 375 s on 16 vCPUs (AMD EPYC)."]}